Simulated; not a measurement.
{"formula": "Li4Pm3TmTe8", "space_group": "R-3m", "property": "refractive index and optical absorption", "method": {"name": "r²SCAN+rVV10 by independent particles, moved to HSE06's gap, without excitons, local fields, phonons or spin–orbit coupling", "program": "our DFT code", "known_error": "We have no test with 4f electrons held in the core, and in our tests on 54 other crystals with direct gaps over 1.2 eV, it missed the refractive index measured below the gap by 3% on average."}, "notes": ["If p, d or f levels of Te form a band edge, spin–orbit coupling mixes them, which can brighten a weak or forbidden transition, though not one that parity forbids. The 4f electrons of Pm and Tm are held in the core, so every transition from or to them is missing, and the real crystal can absorb light below these onsets.", "The onsets share the error of HSE06's gap. In our tests on six semiconductors with 4f electrons in the core, HSE06's gap was narrower than the measured one, mostly an edge of absorption, by 0.35 eV on average and by up to 0.6.", "The remaining notes are on the crystal's structure and ground state.", "Pm and Tm are calculated as trivalent, with their 4f electrons held in the core, so those moments and levels are left out. Their PAW files are pslibrary's, regenerated with an added f projector that was set by agreement with VASP.", "Tm's empty 4f level may really lie below the conduction band, and narrow the gap.", "Without spin–orbit coupling, a narrow gap in r²SCAN+rVV10 of a compound of Sb, Te, Hg or Tl can be too wide as well as too narrow.", "With spin–orbit coupling a gap in r²SCAN+rVV10 is usually too narrow, so it needn't be nearer the real one than the gap without.", "The ground state's values with spin–orbit coupling are our DFT code's without it, plus the changes that VASP finds in r²SCAN, since our DFT code can't add it with our PAW files that hold 4f electrons in the core."], "caution": "Some of these results are doubtful; see the notes after them.", "structure": {"cell": {"a": 8.757, "c": 21.126}, "sites": [["Li", "3a", 0, 0, 0], ["Li", "9e", 0.5, 0, 0], ["Pm", "9d", 0.5, 0, 0.5], ["Tm", "3b", 0, 0, 0.5], ["Te", "6c", 0, 0, 0.2539], ["Te", "18h", 0.1625, 0.8375, 0.5856]], "relaxed_in": "r²SCAN+rVV10", "starting_structure": "a calculated one from the Alexandria database"}, "values": {"refractive_index_at_long_wavelengths": 2.8, "electronic_permittivity": 7.86, "refractive_index_at_589_nm": 3.26, "refractive_index_at_589_nm_by_polarisation": {"across c": 3.35, "along c": 3.08}, "birefringence_at_long_wavelengths": 0.131, "birefringence_at_589_nm": 0.272, "abbe_number": null, "onset_of_direct_absorption_at_1_per_μm_eV": 2.58, "onset_above_band_gap_eV": 1.2, "onset_of_direct_absorption_at_10_per_μm_eV": 2.67, "direct_absorption_at_589_nm_per_μm": 0.22, "efficiency_of_an_ideal_solar_cell_0.5_μm_thick_by_direct_absorption_percent": 9.3}, "ground_state": {"method": "r²SCAN+rVV10", "program": "our DFT code", "energy_above_hull_meV_per_atom": 0, "magnetic_order_without_4f_moments": "none"}, "notes_on_the_results": {"notes": ["Every transition is moved up by 0.31 eV, which makes the least direct gap 1.38 eV, as in HSE06. That is also its band gap. The calculated cell is nearly 4 copies of a smaller one, whose bands it folds together, so the least direct gap here may be an indirect gap of that smaller cell.", "The transition across r²SCAN+rVV10's least direct gap, at Γ in this cell's folded zone, is weak: its Kane energy 2|p|²/m is 0.02 eV, as a mean over polarisations (0.00 across c and 0.07 along c). The first transition at that point whose mean Kane energy is 1 eV or more lies 1.29 eV higher.", "Direct absorption that is under 1 per μm, but can still matter in a thick piece, begins at the least direct gap of 1.38 eV.", "Up to 8 eV, the mean ε₂, smoothed by 0.1 eV, has peaks of 16 at 3.0 eV and 12 at 5.0 eV.", "Light of 589 nm lies above the direct gap, so the index there is the real part of a complex one, which we haven't tested and which can change fast with the wavelength. The mean index rises by 0.7760 from 656 to 486 nm, for an Abbe number of 2.9, which doesn't count, since the crystal absorbs at or near those wavelengths.", "Sunlight (AM1.5G) offers 33.6 mA/cm² above the band gap of 1.38 eV, of which a film 500 nm thick on a mirror, with no reflection at its front, absorbs 9.6. With only the radiative loss of a perfect absorber with that gap, a film's efficiency would be 9.3%.", "Spin–orbit coupling, which is left out, narrows the band gap by an estimated 0.26 eV, and may move the onsets by as much. The absorption at 589 nm could then be much stronger.", "The remaining notes are on the crystal's structure and ground state.", "The ground state's band edges weren't searched for again with spin–orbit coupling, so its gap with that may be too wide."]}, "run_times": {"this_property": ["Our DFT code, HSE06 single point with band energies (16 atoms, 3×3×3 k-mesh, bands at 2 k-points): 2.9 min on 16 vCPUs (Intel Xeon).", "Our DFT code, r²SCAN+rVV10 single point with independent-particle optics (16 atoms, 50 k-points, 195 bands, k·p interpolation between the k-points): 3.0 min on 4 vCPUs (Intel Xeon).", "Our DFT code, r²SCAN+rVV10 single point with independent-particle optics (16 atoms, 50 k-points, 1 k-point for the optics, 46 empty bands): 44 s on 4 vCPUs (Intel Xeon).", "Together these used 62 vCPU-minutes."]}}